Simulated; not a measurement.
{"material": "amorphous Al₈₅Hf₁₅ oxide", "nominal_atomic_percent": {"Al": 33.01, "Hf": 5.83, "O": 61.17}, "how_its_cells_were_made": "The learned potential PET-MAD-S 1.6 cooled 6 melts of about 103 atoms (starting temperature 3100 to 3700 K) at 69 to 81 K/ps, with its pressure corrected to DFT's, to 45% of their starting temperature, and then to 300 K in a few ps. VASP, in r²SCAN+rVV10 without spin, then relaxed each glass's atoms and volume at 0 K. Springs kept the hot anions from pairing. So fast a quench leaves more disorder than a real glass has, and the composition may really crystallise or unmix.", "cell": "Number 2 of 6. One cell's values scatter about the glass's.", "atoms_in_the_cell": {"Al": 34, "Hf": 6, "O": 63}, "structure": {"method": "A learned potential's quench, last relaxed in r²SCAN+rVV10 by our DFT code.", "cubic_cell_side_angstrom": 10.372, "positions_angstrom": {"Al": [[6.38, 1.28, 3.89], [7.15, 4.15, 0.74], [7.88, 0.8, 7.75], [8.93, 2.53, 2.59], [5.78, 6.65, 4.33], [0.63, 1.18, 3.52], [5.57, 8.17, 2.15], [4.76, 4.22, 5.62], [5.02, 9.55, 5.51], [8.4, 6.97, 2.23], [1.97, 9.74, 5.66], [3.77, 7.15, 6.7], [4.28, 7.38, 9.71], [8.84, 5.98, 9.81], [4.16, 9.89, 8.12], [7.56, 3.96, 4.88], [1.74, 6.02, 5.59], [9.8, 4.55, 7.22], [8.19, 9.56, 5.01], [0.46, 8.35, 3.6], [10.36, 4.98, 3.23], [2.48, 3.37, 4.54], [6.35, 10.33, 10.31], [4.8, 4.38, 8.87], [1.82, 9.21, 0.52], [1.23, 6.98, 8.8], [10.06, 1.55, 6.34], [7.2, 3.81, 7.95], [8.14, 9.98, 2.02], [4.55, 5.68, 1.41], [2.84, 7.27, 2.76], [3.65, 1.66, 10.22], [4.54, 3.11, 2.43], [9.83, 7.72, 6.55]], "Hf": [[6.61, 8.12, 7.69], [9.23, 8.86, 9.72], [2.14, 2.36, 7.76], [1.95, 4.37, 0.35], [9.87, 1.64, 10.27], [3.3, 0.31, 2.88]], "O": [[3.27, 8.96, 6.83], [4.05, 3.85, 3.92], [5.34, 1.33, 10.34], [10.26, 6.01, 6.31], [8.27, 4.02, 6.45], [4.59, 6.56, 3.06], [2.17, 2.01, 3.51], [9.53, 1.23, 8.3], [4.95, 1.46, 2.88], [7.52, 9.68, 8.68], [3.11, 0.76, 8.66], [9.1, 9.37, 3.51], [3.17, 3.13, 6.17], [7.84, 7.18, 8.92], [5.31, 7.78, 5.63], [1.34, 0.81, 6.49], [2.11, 6.77, 7.21], [6.43, 4.34, 9.54], [3.97, 5.5, 9.98], [5.63, 9.98, 7.09], [10.22, 7.02, 10.11], [3.35, 2.95, 1.16], [1.25, 5.2, 9.07], [6.47, 10.01, 4.56], [10.23, 1.45, 1.98], [0.39, 10.03, 10.28], [9.94, 1.98, 4.59], [3.97, 8.8, 2.65], [6.93, 7.41, 3.17], [2.84, 0.26, 0.9], [5.52, 4.3, 7.26], [1.2, 2.55, 9.75], [9.83, 6.69, 3.25], [0.49, 4.29, 1.72], [0.36, 8.73, 5.47], [8.1, 8.16, 6.17], [5.32, 7.16, 0.75], [5.69, 4.29, 1.76], [8.86, 4.6, 8.73], [8.24, 0.3, 0.33], [6.97, 2.13, 8.12], [1.25, 4.64, 4.48], [8.43, 2.96, 0.89], [3.56, 3.16, 9.0], [8.74, 4.08, 3.52], [3.63, 10.35, 4.89], [1.46, 8.28, 1.99], [8.63, 8.38, 1.23], [2.54, 7.99, 9.73], [5.11, 9.08, 9.41], [8.57, 0.48, 6.15], [0.41, 3.14, 6.97], [1.94, 7.29, 4.29], [6.3, 5.17, 4.94], [3.65, 5.71, 5.67], [7.77, 1.23, 2.88], [6.39, 2.67, 4.88], [4.91, 7.0, 8.06], [8.07, 5.68, 1.02], [6.39, 9.61, 1.6], [1.42, 10.02, 3.79], [0.01, 8.26, 8.09], [2.76, 5.81, 1.7]]}}, "density": {"method": "The volume that VASP's r²SCAN+rVV10 gave after the learned potential's quench.", "known_error": "It was 4% from the measured density (root mean square) in 45 oxide glasses and dense films.", "g_per_cm3": 4.46}, "thermal_conductivity": {"method": "Calculated by the harmonic theory of Allen and Feldman, in r²SCAN+rVV10 without spin, by our plane-wave PAW DFT code. That relaxed the cell's atoms again at its volume, to 0.003 eV/Å, and found its force constants by perturbation theory, at 500 eV and Γ. They were interpolated to 4×4×4 wavevectors, with the long-ranged forces of the Born charges. A mode's diffusivity sums its couplings to the others by the heat flux, and we gave that sum's delta function a Gaussian's standard deviation of 1.4 meV, which is four spacings of the lower half of the modes. The modes have Bose–Einstein statistics, and the structure is frozen at every temperature. Anharmonicity, the long free paths of sound waves, any electrons' heat and a film's interfaces are left out.", "known_error": "It usually reads low, and it failed its check on films. For about 55 bulk oxide glasses at room temperature, it gave a median 0.8 of the measured value, and 0.65 to 1.1 for eight in ten. About a quarter of those were measured as diffusivities, which we multiplied by our own heat capacities. For 19 oxide and nitride films the median was 0.8 too, but that range was 0.5 to 1.6, and it predicted the changes between one laboratory's films no better than assuming none. In–Zn and In–Ga–Zn oxides read 0.45 to 0.75, and no oxide of Hf or Zr could be checked. Other temperatures are nearly unchecked, and the cold values can be much lower still, as Si₃N₄'s was at 100 K.", "at_300_k_w_per_m_k": 1.23, "along_x_y_and_z_at_300_k_w_per_m_k": [1.26, 1.19, 1.24], "by_temperature_w_per_m_k": {"100 K": 0.449, "150 K": 0.724, "200 K": 0.942, "250 K": 1.11, "300 K": 1.23, "400 K": 1.38, "500 K": 1.47, "600 K": 1.53}}, "dielectric_response": {"method": "Perturbation theory in r²SCAN+rVV10 by our DFT code, on a shifted 2×2×2 mesh, with the ions' part from the harmonic modes at Γ. One soft mode can dominate that part in a cell.", "known_error": "These weren't themselves checked against measurements. In 356 oxide cells both constants were a median 2% above those of a method in VASP, whose static constant erred by about 25% against measured oxides. That one was 1.6 to 1.8 times too high for five of nine films with much La or Zr, and only 0.4 to 0.6 of the four highest measured constants, those of Nb₂O₅, SrTa₂O₆, LaLuO₃ and a bismuth borate.", "electronic_dielectric_constant": 3.13, "static_dielectric_constant": 10.4, "mean_born_charges_e": {"Al": 2.84, "Hf": 4.58, "O": -1.97}}, "run_times": ["r²SCAN+rVV10 relaxation, perturbation theory with a field and Allen–Feldman sums in our DFT code (103 atoms): 450 s on 16 vCPUs (AMD EPYC)."]}